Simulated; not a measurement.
{"formula": "Ca2ZrTiAs4", "space_group": "P2/m", "property": "relaxed structure and formation energy", "method": {"name": "r²SCAN", "program": "dft", "known_error": "On compounds other than oxides and halides in our tests, it missed measured formation enthalpies by 0.06 eV per atom and volumes by 1.6% on average. Its competing phases and elements may have used any of our builds. Put on one zero, their energies agreed within 0.13 meV per atom in nine of ten, but about one magnetic run in fifty ended in another state."}, "notes": ["A learned potential took the relaxation's first steps, and DFT finished it. No distortion of lower symmetry was looked for, except any that an order of spins or orbitals brings, so the crystal may be unstable against one.", "The hull is built from a list of measured and predicted phases of these elements, in the same method. Most of those were relaxed by a learned potential and then loosely by DFT, which in a few left the potential's cell as it was.", "In our tests the cohesive energies of 22 transition metals missed by 0.4 eV per atom on average, and a compound carries its elements' errors in proportion.", "The states at the Fermi level are averaged over about 0.1 eV.", "A label such as Ca1 counts that element's sites, in the structure's order.", "Through its 6 As, Ca1 shares edges with 6 Ca, 4 Zr and 2 Ti, and corners with 6 Ti. Through its 6 As, Ca2 shares edges with 6 Ca, 2 Zr and 4 Ti, and corners with 6 Zr. Through its 6 As, Zr shares edges with 6 Ca, 2 Zr and 4 Ti, and corners with 6 Ca. Through its 6 As, Ti shares edges with 6 Ca, 4 Zr and 2 Ti, and corners with 6 Ca.", "Our list of phases has no other structure of this formula, so none was compared."], "values": {"formation_energy_eV_per_atom": -1.282, "energy_above_hull_meV_per_atom": 13, "cohesive_energy_eV_per_atom": 4.54, "band_gap_eV": 0.0, "states_at_fermi_level_per_eV_per_atom": 0.17, "unenhanced_sommerfeld_coefficient_mJ_per_K2_per_mol_of_atoms": 0.39, "density_g_per_cm3": 4.86, "volume_Å3_per_atom": 22.18, "magnetic_order": "none", "dimensions_of_bonding": 3, "is_polar": false, "nearest_neighbours_Å": {"Ti–As": 2.66, "Zr–As": 2.73, "Ca–As": 2.91}, "neighbours": {"Ca1": "6 As at 2.97 Å [CaAs₆ octahedron, angles 82 to 98°]", "Ca2": "6 As at 2.91 Å [CaAs₆ octahedron, angles 82 to 98°]", "Zr": "6 As at 2.73 Å [ZrAs₆ octahedron, angles 86 to 94°]", "Ti": "6 As at 2.66 Å [TiAs₆ octahedron, angles 86 to 94°]", "As1": "1 Ti at 2.66 Å, 2 Zr at 2.73 Å and 3 Ca (2 at 2.91 and 1 at 2.97 Å)", "As2": "2 Ti at 2.66 Å, 1 Zr at 2.73 Å and 3 Ca (1 at 2.91 and 2 at 2.97 Å)"}, "shortest_distances_of_other_pairs_Å": {"Ca–Ca": 3.9, "Zr–Ti": 3.9, "Zr–Zr": 3.9, "Ti–Ti": 3.9}, "lowest_mixture_of_other_formulas": [{"formula": "CaTiAs2", "space_group": "R-3m", "share_of_atoms": 0.5, "formation_energy_eV_per_atom": -1.184, "structure_is_from": "Alexandria"}, {"formula": "CaZrAs2", "space_group": "R-3m", "share_of_atoms": 0.5, "formation_energy_eV_per_atom": -1.407, "structure_is_from": "Alexandria"}], "energy_above_that_mixture_meV_per_atom": 13}, "structure": {"cell": {"a": 6.746, "b": 3.899, "c": 7.113, "beta": 108.46}, "sites": [["Ca", "1a", 0, 0, 0], ["Ca", "1e", 0.5, 0.5, 0], ["Zr", "1f", 0, 0.5, 0.5], ["Ti", "1g", 0.5, 0, 0.5], ["As", "2m", 0.2493, 0, 0.7226], ["As", "2n", 0.2695, 0.5, 0.2831]], "relaxed_in": "r²SCAN", "before_relaxation": {"source": "a calculated one from the Alexandria database", "space_group": "P2/m", "cell": {"a": 6.739, "b": 3.906, "c": 7.161, "beta": 108.34}, "sites": [["Ca", "1a", 0, 0, 0], ["Ca", "1e", 0.5, 0.5, 0], ["Zr", "1f", 0, 0.5, 0.5], ["Ti", "1g", 0.5, 0, 0.5], ["As", "2m", 0.2501, 0, 0.723], ["As", "2n", 0.2699, 0.5, 0.283]]}}, "notes_on_the_results": {"notes": ["The formation energy is relative to fcc Ca, ω-Zr (lower in r²SCAN than its usual form), ω-Ti (lower in r²SCAN than its usual form) and black As (not its usual form).", "No lower state came from starting with parallel or opposed spins.", "Its electrons could fill whole bands, but these overlap the next by at least 0.85 eV."]}, "run_times": {"relaxation_and_ground_state": ["The learned potential PET-MAD, first guess at the structure, which DFT may not use (8 atoms): 13 s on 4 vCPUs (AMD EPYC).", "r²SCAN single point, 7 runs (8 atoms): from 9 s (210 k-points, light settings) to 22 s (200 k-points, spin-polarised, light settings) on 4 vCPUs (AMD EPYC), summing to 1.7 min.", "r²SCAN single point, 5 runs: from 8 s (16 atoms, 105 k-points, spin-polarised, light settings) to 18 s (16 atoms, 120 k-points, spin-polarised, light settings) on 16 vCPUs (AMD EPYC), summing to 66 s.", "r²SCAN relaxation (8 atoms, 240 k-points, 4 steps): 11 s on 16 vCPUs (AMD EPYC).", "r²SCAN single point with band energies (8 atoms, 250 k-points, bands at 358 k-points): 13 s on 16 vCPUs (AMD EPYC).", "Together these used 32 vCPU-minutes."]}}